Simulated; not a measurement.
{"material": "amorphous SiO₂/largely crystalline HfO₂ with an oxide layer of 75% Dy and 25% Sm", "family": "dipole layers between amorphous silica and largely crystalline hafnia", "design": {"dopant": "Dy", "codopant": "Sm", "share": 25}, "added_cations_1e14_per_cm2": {"Dy": 5.44, "Sm": 1.81}, "method": "Learned potentials made this structure. NEP89 quenched the two films, and PET-MAD relaxed them, and then, with every mass set to 25 u, melted the middle of the stack at 5000 K, held it at 3200 K for 4.5 ps, cooled it to 1400 K in 9 ps and then to 100 K, and relaxed it. r²SCAN in our DFT code at 500 eV (PAW, Γ point, dipole correction) then relaxed it for up to 12 steps, towards 0.12 eV/Å. Atoms tagged 0 stayed where the potentials put them, and those tagged 2 moved as one body. The undoped stacks' and crystalline oxides' values were calculated beforehand in our DFT code, with the same PAW files. A threshold shift is the vacuum step of a blank, which is the same stack with a layer of HfO₂, less this stack's. The learned potential is poor for open 4f shells, so it melted Y in place of Dy, and only the DFT relaxation tells the two apart. There Dy is trivalent, with its 4f electrons held in the core, so their levels are left out of the gap. The learned potential is poor for open 4f shells, so it melted Y in place of Sm, and only the DFT relaxation tells the two apart. There Sm is trivalent, with its 4f electrons held in the core, so their levels are left out of the gap.", "check_against_measurements": "This method missed its check: for six elements, differences between mean shifts were 0.32 V off, where 0.25 was allowed and predicting no change gives 0.44. That supports a large change's direction, and not its size. The other quantities are unchecked. Measured with Dy alone, in other stacks: about −0.25 V from a 1 nm cap, of which an unknown share reached the interface (Van Elshocht et al., Journal of Vacuum Science and Technology B 27, 209, 2009). No measured shift was compared for Sm.", "limits": "There is no silicon channel, gate metal or fixed charge, and the layer was put at the interface by hand. The potentials have no explicit long-range electrostatics. PET-MAD's energies favour large dipoles more than r²SCAN's do, so it probably exaggerates differences between layers. The slab's free faces can set its gap. The melt's height is fixed by an assumed volume for each oxide, which the added thickness mostly repeats.", "note": "This is one small glass. Its step scatters from glass to glass by 0.6 to 1.2 V, depending on the layer, so only the mean of many is a prediction. A state's shares are as our DFT code divides it among the atoms, and another division would give other shares.", "caution": "Some of these results are doubtful; see the notes after them.", "zero_of_the_shifts": "The blank only adds HfO₂ to HfO₂, which should shift nothing, yet its vacuum step lies 0.26 ± 0.05 V from that of the stack with no layer, for an unknown cause. So the zero of these shifts is unsure by about that much, and those from the blank were mostly more negative than the measured ones.", "threshold_shift_of_all_cells_V": {"mean": -0.396, "standard_error": 0.062, "cells": 128, "mean_from_the_stack_with_no_layer": -0.131}, "r2SCAN": {"vacuum_step_hafnia_less_silica_eV": -1.354, "slab_gap_eV": 4.118, "highest_filled_state_shares": {"Si": 0.02, "O": 0.95, "Hf": 0.0, "Dy": 0.01, "Sm": 0.01}, "lowest_empty_state_shares": {"Si": 0.0, "O": 0.4, "Hf": 0.58, "Dy": 0.01, "Sm": 0.01}, "threshold_shift_V": -0.559, "largest_force_left_eV_per_angstrom": 0.112, "dopants": {"Dy": {"effective_coordination_number": 5.75, "oxygen_bond_angstrom": 2.286, "share_of_its_oxygens_on_Si": 0.41, "share_of_its_oxygens_on_Hf": 0.63}, "Sm": {"effective_coordination_number": 5.94, "oxygen_bond_angstrom": 2.387, "share_of_its_oxygens_on_Si": 0.58, "share_of_its_oxygens_on_Hf": 0.33}}, "Si_O_Si_bridges": 42, "oxygens_on_one_Si": 13, "O_O_bonds": 0}, "structure_from_the_learned_potentials": {"cell_angstrom": [10.5, 10.5, 29.0], "elements": "Si Si O O O O Si Si O Si Si Si O O Si O O O O O Si Si Si O Si Si O O Si Si O Si O O O O O Si Si O O O O O O O O O O O Si O Si O O O Si O O O Si O O O O O O O O Si Si O O O O O O O O Hf Hf O Hf Hf O O Hf O O Hf Hf O O O Hf O O O O O O O Hf O O Hf Hf Hf Hf O O Hf Hf O O O Hf Hf O O O O O O Hf O O Hf Hf O O O O Hf O O Hf O O O Hf O Hf O O Dy O O O O O O Sm Dy Dy Dy O O Dy Dy O O Sm O", "tags": "01010001011101111101010101100000111011110001101110110101101000011001101012222211222222211221121212121111111222211221222111212212121221111122111111111111111111111111", "positions_angstrom": [[0.085, 1.847, 6.192], [1.065, 8.23, 9.295], [5.733, 1.923, 8.855], [0.538, 5.288, 11.998], [9.48, 2.924, 5.561], [9.494, 8.159, 6.132], [8.336, 3.964, 6.188], [1.9, 9.497, 12.088], [6.788, 7.422, 5.902], [4.591, 4.221, 10.976], [5.793, 1.565, 10.497], [5.075, 0.638, 14.779], [6.843, 3.628, 5.613], [3.626, 6.128, 17.373], [5.836, 7.238, 10.667], [6.527, 5.982, 13.437], [5.943, 6.464, 15.846], [1.647, 0.567, 12.426], [8.656, 5.58, 6.083], [8.31, 9.377, 9.671], [0.212, 9.227, 6.483], [10.02, 4.083, 11.628], [4.4, 2.756, 8.46], [10.43, 2.865, 12.689], [8.275, 7.118, 6.564], [8.588, 7.798, 9.618], [1.678, 9.077, 10.531], [4.267, 8.167, 5.121], [3.259, 9.254, 5.871], [3.869, 7.798, 8.239], [1.657, 8.867, 5.76], [5.261, 3.991, 5.874], [8.839, 1.444, 14.868], [8.534, 4.645, 12.13], [0.906, 8.712, 13.098], [4.216, 2.88, 5.249], [5.718, 8.439, 11.771], [4.893, 9.798, 12.092], [8.078, 5.552, 13.369], [3.753, 3.56, 9.722], [1.594, 2.156, 5.643], [10.28, 0.24, 5.996], [2.362, 7.375, 8.667], [4.942, 7.882, 9.456], [3.916, 1.76, 14.631], [8.092, 7.309, 8.184], [8.629, 1.4, 9.22], [3.441, 9.241, 12.518], [5.65, 3.013, 11.277], [3.715, 9.208, 7.441], [6.168, 5.08, 14.906], [7.074, 0.799, 11.046], [5.203, 6.975, 5.8], [7.819, 4.551, 14.76], [8.313, 3.641, 7.768], [9.492, 0.159, 11.594], [8.479, 0.309, 10.397], [0.012, 2.103, 7.794], [10.192, 7.456, 9.817], [4.516, 6.73, 7.24], [3.172, 1.799, 5.92], [5.078, 5.465, 5.174], [3.427, 1.845, 7.531], [3.465, 4.287, 12.175], [9.835, 3.581, 10.033], [3.462, 0.288, 5.364], [4.916, 3.97, 7.486], [5.6, 0.036, 13.368], [4.64, 0.471, 10.949], [9.313, 2.744, 8.662], [3.475, 5.088, 13.648], [0.502, 9.185, 8.102], [8.57, 2.575, 20.155], [4.33, 4.199, 22.066], [1.853, 2.444, 23.824], [4.662, 5.949, 23.878], [9.912, 2.441, 23.879], [1.853, 5.946, 23.825], [9.074, 6.692, 13.936], [1.443, 5.873, 17.303], [3.219, 9.446, 22.351], [7.102, 9.447, 23.823], [5.807, 7.695, 23.453], [0.556, 4.191, 23.454], [4.33, 0.697, 22.067], [1.802, 7.696, 21.866], [0.555, 7.692, 23.453], [7.462, 0.837, 18.149], [9.656, 7.892, 17.963], [0.558, 0.692, 23.454], [8.47, 9.444, 22.351], [2.196, 0.418, 17.734], [5.316, 6.65, 19.578], [9.582, 0.693, 22.066], [5.587, 5.599, 17.8], [7.052, 7.692, 21.866], [6.466, 4.064, 18.901], [1.853, 9.444, 23.824], [0.446, 9.798, 19.665], [7.104, 5.947, 23.826], [4.784, 1.53, 17.821], [3.151, 9.425, 20.234], [8.602, 4.341, 19.207], [5.979, 9.294, 19.343], [9.594, 9.282, 15.483], [10.288, 7.831, 19.826], [1.737, 3.947, 19.763], [3.218, 5.948, 22.351], [5.805, 0.695, 23.454], [4.661, 9.445, 23.878], [7.1, 2.444, 23.823], [3.503, 7.608, 19.386], [9.323, 0.764, 19.436], [9.913, 5.942, 23.876], [1.802, 4.195, 21.868], [2.149, 3.94, 17.735], [8.469, 2.442, 22.352], [8.469, 5.943, 22.351], [4.659, 2.448, 23.879], [8.609, 9.209, 20.18], [4.073, 8.599, 17.721], [6.332, 1.093, 15.776], [9.58, 4.191, 22.067], [10.492, 5.451, 16.008], [3.219, 2.447, 22.351], [7.052, 0.694, 21.867], [0.116, 5.054, 18.991], [5.804, 4.196, 23.455], [8.317, 0.168, 16.27], [7.05, 4.196, 21.868], [8.648, 6.269, 20.238], [1.802, 0.697, 21.866], [9.58, 7.694, 22.064], [7.041, 7.735, 19.73], [1.719, 7.519, 15.954], [2.823, 5.718, 20.136], [5.489, 10.064, 17.592], [3.039, 2.423, 20.183], [4.331, 7.697, 22.065], [9.912, 9.442, 23.878], [2.095, 0.651, 19.723], [4.444, 9.895, 15.64], [6.502, 2.56, 17.555], [9.855, 0.483, 17.542], [5.212, 5.711, 10.843], [8.405, 7.339, 16.157], [1.532, 7.516, 18.681], [2.147, 4.499, 14.366], [0.531, 2.018, 19.615], [4.78, 4.468, 14.325], [7.378, 6.512, 18.027], [5.928, 4.08, 16.362], [9.767, 3.341, 15.466], [0.795, 9.277, 17.123], [3.921, 7.72, 15.624], [2.086, 2.531, 13.218], [1.094, 1.991, 15.143], [7.047, 9.076, 16.601], [10.182, 0.296, 13.528], [2.804, 2.14, 16.572], [7.464, 7.058, 10.559], [8.581, 3.388, 17.432], [0.833, 6.566, 13.788], [3.31, 6.673, 13.696]]}, "structure_after_r2SCAN": {"cell_angstrom": [10.5, 10.5, 29.0], "elements": "Si Si O O O O Si Si O Si Si Si O O Si O O O O O Si Si Si O Si Si O O Si Si O Si O O O O O Si Si O O O O O O O O O O O Si O Si O O O Si O O O Si O O O O O O O O Si Si O O O O O O O O Hf Hf O Hf Hf O O Hf O O Hf Hf O O O Hf O O O O O O O Hf O O Hf Hf Hf Hf O O Hf Hf O O O Hf Hf O O O O O O Hf O O Hf Hf O O O O Hf O O Hf O O O Hf O Hf O O Dy O O O O O O Sm Dy Dy Dy O O Dy Dy O O Sm O", "tags": "01010001011101111101010101100000111011110001101110110101101000011001101012222211222222211221121212121111111222211221222111212212121221111122111111111111111111111111", "positions_angstrom": [[0.085, 1.847, 6.192], [1.054, 8.214, 9.274], [5.733, 1.923, 8.855], [0.423, 5.259, 11.886], [9.48, 2.924, 5.561], [9.494, 8.159, 6.132], [8.336, 3.964, 6.188], [1.904, 9.536, 12.002], [6.788, 7.422, 5.902], [4.496, 4.194, 10.942], [5.781, 1.546, 10.485], [4.974, 0.601, 14.598], [6.843, 3.628, 5.613], [3.464, 6.024, 17.127], [5.804, 7.17, 10.632], [6.259, 5.731, 13.155], [5.791, 6.378, 15.6], [1.647, 0.612, 12.208], [8.656, 5.58, 6.083], [8.173, 9.359, 9.691], [0.212, 9.227, 6.483], [9.934, 4.039, 11.57], [4.4, 2.756, 8.46], [10.334, 2.853, 12.663], [8.275, 7.118, 6.564], [8.546, 7.798, 9.626], [1.708, 9.047, 10.483], [4.267, 8.167, 5.121], [3.259, 9.254, 5.871], [3.869, 7.798, 8.239], [1.657, 8.867, 5.76], [5.261, 3.991, 5.874], [8.707, 1.356, 14.66], [8.408, 4.53, 11.975], [0.877, 8.83, 13.034], [4.216, 2.88, 5.249], [5.68, 8.333, 11.775], [4.885, 9.723, 12.006], [7.851, 5.466, 13.146], [3.682, 3.533, 9.684], [1.594, 2.156, 5.643], [10.28, 0.24, 5.996], [2.362, 7.375, 8.667], [4.942, 7.892, 9.449], [3.829, 1.724, 14.394], [8.092, 7.309, 8.184], [8.596, 1.38, 9.136], [3.422, 9.246, 12.489], [5.508, 2.959, 11.305], [3.715, 9.208, 7.441], [5.973, 4.968, 14.699], [7.114, 0.901, 11.058], [5.203, 6.975, 5.8], [7.66, 4.533, 14.579], [8.313, 3.641, 7.768], [9.55, 0.152, 11.443], [8.451, 0.318, 10.336], [0.012, 2.103, 7.794], [10.161, 7.492, 9.828], [4.516, 6.73, 7.24], [3.172, 1.799, 5.92], [5.078, 5.465, 5.174], [3.427, 1.845, 7.531], [3.313, 4.288, 12.077], [9.847, 3.536, 10.001], [3.462, 0.288, 5.364], [4.916, 3.97, 7.486], [5.609, -0.016, 13.249], [4.686, 0.36, 10.833], [9.313, 2.744, 8.662], [3.229, 5.088, 13.541], [0.502, 9.185, 8.102], [8.367, 2.422, 19.881], [4.128, 4.049, 21.772], [1.651, 2.293, 23.529], [4.46, 5.798, 23.583], [9.71, 2.291, 23.584], [1.651, 5.796, 23.53], [8.749, 6.703, 13.649], [1.292, 5.796, 17.032], [3.017, 9.295, 22.056], [6.9, 9.297, 23.528], [5.605, 7.544, 23.158], [0.354, 4.041, 23.159], [4.128, 0.546, 21.772], [1.6, 7.546, 21.571], [0.353, 7.542, 23.158], [7.304, 0.696, 17.924], [9.462, 7.791, 17.722], [0.356, 0.542, 23.159], [8.268, 9.294, 22.056], [2.042, 0.292, 17.467], [5.151, 6.527, 19.31], [9.38, 0.543, 21.771], [5.43, 5.487, 17.547], [6.85, 7.542, 21.571], [6.309, 3.972, 18.669], [1.651, 9.294, 23.529], [0.273, 9.66, 19.357], [6.902, 5.797, 23.531], [4.634, 1.437, 17.608], [2.958, 9.29, 19.951], [8.429, 4.213, 18.974], [5.79, 9.175, 19.146], [9.443, 9.161, 15.245], [10.107, 7.682, 19.559], [1.554, 3.809, 19.466], [3.016, 5.798, 22.057], [5.603, 0.544, 23.159], [4.459, 9.294, 23.583], [6.898, 2.294, 23.528], [3.338, 7.474, 19.118], [9.14, 0.63, 19.172], [9.711, 5.792, 23.581], [1.6, 4.045, 21.573], [1.908, 3.811, 17.406], [8.267, 2.292, 22.057], [8.267, 5.793, 22.056], [4.457, 2.298, 23.584], [8.435, 9.076, 19.906], [3.939, 8.49, 17.484], [6.219, 1.058, 15.587], [9.378, 4.04, 21.772], [10.234, 5.562, 15.788], [3.017, 2.297, 22.056], [6.85, 0.544, 21.572], [-0.055, 4.952, 18.743], [5.602, 4.046, 23.16], [8.166, 0.052, 16.021], [6.848, 4.046, 21.573], [8.458, 6.136, 19.96], [1.6, 0.547, 21.571], [9.378, 7.544, 21.769], [6.871, 7.613, 19.447], [1.614, 7.466, 15.753], [2.651, 5.565, 19.843], [5.347, 9.97, 17.402], [2.85, 2.286, 19.889], [4.129, 7.546, 21.77], [9.71, 9.292, 23.583], [1.905, 0.511, 19.445], [4.29, 9.885, 15.452], [6.371, 2.448, 17.349], [9.695, 0.382, 17.281], [5.137, 5.659, 10.722], [8.228, 7.215, 15.913], [1.359, 7.395, 18.421], [1.904, 4.492, 14.27], [0.346, 1.894, 19.34], [4.479, 4.45, 14.295], [7.205, 6.399, 17.759], [5.81, 3.958, 16.14], [9.716, 3.285, 15.215], [0.615, 9.168, 16.904], [3.798, 7.69, 15.398], [2.039, 2.506, 13.05], [1.027, 1.8, 14.897], [6.863, 8.979, 16.371], [10.173, 0.299, 13.409], [2.703, 2.006, 16.354], [7.436, 6.991, 10.544], [8.435, 3.267, 17.213], [0.585, 6.653, 13.656], [3.11, 6.666, 13.504]]}, "notes_on_the_results": {"known_limit": "Where our DFT code holds a lanthanide's 4f shell in the core, it uses pslibrary's PAW files with an added f projector. That projector was set by agreement with VASP, so a repeat in VASP isn't wholly independent. "}, "run_times": ["melt and quench of 2 cells with the learned potential PET-MAD, 64 runs (164 atoms): 2,102 to 5,793 s each on 4 vCPUs (AMD EPYC, Intel Xeon).", "r²SCAN relaxation in our DFT code, 128 runs (164 atoms): 162 to 1,256 s each on 16 vCPUs (AMD EPYC, Intel Xeon).", "HSE06 single point in our DFT code, 4 runs (164 atoms): 432 to 1,277 s each on 16 vCPUs (AMD EPYC, Intel Xeon)."]}